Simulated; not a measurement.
{"material": "amorphous B₀.₈Mg₀.₂O₁.₄ on InAs", "family": "amorphous insulators on silicon, germanium and other cubic channels", "design": {"channel": "InAs", "host": "B", "guest": "Mg", "share": 0.2, "nitrogen": 0}, "what": "one periodic stack of amorphous B₀.₈Mg₀.₂O₁.₄ and InAs(001), with two interfaces", "formula": "In48Mg16As40B64O124", "method": "A stack is periodic, with two abrupt interfaces on InAs(001), and has no native oxide, interlayer, hydrogen or fixed charge. Both of the channel's faces end in In. The insulator has just enough extra anions to take the electrons of the faces' cut bonds. The insulator was melted and quenched between the faces by the learned potential PET-MAD, with every mass set to 25 u, under restraints that keep the channel whole, its back bonds free of anions, the anions apart and the film unpolarised. Then r²SCAN relaxed it for up to about eight steps at one k-point, with the channel's inner planes held, and lined up the two sides by the potentials at their atoms. The insulator's edges are medians over 6 cells of the glass alone, which PET-MAD quenched and r²SCAN relaxed. They are from PBE0 with 1/ε∞ of exact exchange, in one snapshot of PET-MAD's zero-point and 300 K vibrations. The channel's edges are HSE06's at r²SCAN's lattice, with the valence edge raised as spin–orbit coupling raises r²SCAN's. The code is our DFT code, but for the channel's lattice and spin–orbit shift and the glass's ε∞, which are VASP's.", "check_against_measurements": {"summary": "This method failed its check, against internal photoemission from one group on 12 channels and photoemission from seven groups on silicon. Between channels, a change in the insulator's conduction edge over the channel's valence edge was 0.68 eV off (root mean square), where 0.5 was allowed and predicting no change gives 0.70. A change of insulator was 0.69 eV off for electrons, against 0.64, and 0.87 for holes, against 0.92. Without silica, both were about twice as far off as predicting no change. Against internal photoemission, the conduction edges of insulators other than silica lay 0.5 eV too low on silicon, on average, and 0.5 eV too high on germanium. Barriers for holes were 0.7 eV too high on average, and Al₂O₃'s and HfO₂'s on silicon 0.9 to 2.3 eV too high. Nine of the alloy channels weren't compared, SiGe among them. The channel's gap, which the barrier for electrons subtracts, is unchecked, as are the density, the permittivity and the bonds.", "properties": {}}, "caveats": ["The potential feels no long-range field, and it sets where the ions near the interface end up, and so the interface's dipole. Melting eight pairs again in r²SCAN moved their mean barriers by up to 0.7 eV, and the standard errors leave that out.", "A stack has a gap if r²SCAN gives it over 0.3 eV at its one k-point. The others are averaged in, and the mean is unsound if they are the majority.", "By our own rule, a cell is partly crystallised if its cations' strongest Bragg peak is over half a perfect crystal's. Glassy ones have 0.15 to 0.4 of it, and some lie between.", "The hybrid's gaps of these glasses can miss those of real films by about 2 eV either way. Silica's is 9.9 eV against a measured 8.9 (Afanas'ev and Stesmans, 2000)."], "this_stack": {"electron_barrier_ev": 5.883, "hole_barrier_ev": 2.822, "r2scan_gap_at_one_k_point_ev": 0.86}, "mean_of_all_stacks": {"electron_barrier_ev": 4.958, "hole_barrier_ev": 3.749, "percent_with_a_gap": 100.0}, "partly_crystallised": false, "strongest_bragg_peak_of_the_cations": 0.137, "mean_atom_of_the_channel_faces": {"bonds_to_insulator_anions": 2.562, "bonds_to_insulator_cations": 0.188, "bonds_along_the_face": 0.0, "share_with_under_four_bonds": 0.0}, "largest_force_left_ev_angstrom": 0.268, "quench_ps": 14.1, "structure_from_learned_potential": {"lattice_angstrom": [[12.219, 0.0, 0.0], [0.0, 12.219, 0.0], [0.0, 0.0, 38.208]], "sites_fractional": [["In", 0.0375, 0.9808, 0.4057], ["In", 0.2444, 0.2614, 0.3866], ["In", 0.9933, 0.4987, 0.3915], ["In", 0.2556, 0.7675, 0.397], ["In", 0.4685, 0.9677, 0.3979], ["In", 0.7762, 0.2529, 0.4111], ["In", 0.4758, 0.4703, 0.3977], ["In", 0.7503, 0.7512, 0.3957], ["As", 0.1149, 0.3802, 0.3513], ["As", 0.3815, 0.1259, 0.3586], ["As", 0.1371, 0.8831, 0.3541], ["As", 0.3727, 0.6221, 0.3612], ["As", 0.6344, 0.3626, 0.3653], ["As", 0.8824, 0.1102, 0.3693], ["As", 0.6239, 0.8794, 0.3586], ["As", 0.8744, 0.6304, 0.3559], ["In", 0.9866, 0.2363, 0.3203], ["In", 0.2591, 0.0089, 0.3171], ["In", 0.006, 0.7563, 0.3188], ["In", 0.2541, 0.5066, 0.3177], ["In", 0.5075, 0.2512, 0.3202], ["In", 0.753, 0.0049, 0.3214], ["In", 0.5012, 0.7475, 0.3205], ["In", 0.7452, 0.495, 0.3205], ["As", 0.125, 0.125, 0.2798], ["As", 0.375, 0.375, 0.2798], ["As", 0.125, 0.625, 0.2798], ["As", 0.375, 0.875, 0.2798], ["As", 0.625, 0.125, 0.2798], ["As", 0.875, 0.375, 0.2798], ["As", 0.625, 0.625, 0.2798], ["As", 0.875, 0.875, 0.2798], ["In", 0.0, 0.0, 0.2398], ["In", 0.25, 0.25, 0.2398], ["In", 0.0, 0.5, 0.2398], ["In", 0.25, 0.75, 0.2398], ["In", 0.5, 0.0, 0.2398], ["In", 0.75, 0.25, 0.2398], ["In", 0.5, 0.5, 0.2398], ["In", 0.75, 0.75, 0.2398], ["As", 0.125, 0.375, 0.1999], ["As", 0.375, 0.125, 0.1999], ["As", 0.125, 0.875, 0.1999], ["As", 0.375, 0.625, 0.1999], ["As", 0.625, 0.375, 0.1999], ["As", 0.875, 0.125, 0.1999], ["As", 0.625, 0.875, 0.1999], ["As", 0.875, 0.625, 0.1999], ["In", 0.0, 0.25, 0.1599], ["In", 0.25, 0.0, 0.1599], ["In", 0.0, 0.75, 0.1599], ["In", 0.25, 0.5, 0.1599], ["In", 0.5, 0.25, 0.1599], ["In", 0.75, 0.0, 0.1599], ["In", 0.5, 0.75, 0.1599], ["In", 0.75, 0.5, 0.1599], ["As", 0.125, 0.125, 0.1199], ["As", 0.375, 0.375, 0.1199], ["As", 0.125, 0.625, 0.1199], ["As", 0.375, 0.875, 0.1199], ["As", 0.625, 0.125, 0.1199], ["As", 0.875, 0.375, 0.1199], ["As", 0.625, 0.625, 0.1199], ["As", 0.875, 0.875, 0.1199], ["In", 0.0004, 0.9989, 0.0808], ["In", 0.2473, 0.2549, 0.0804], ["In", 0.9974, 0.5031, 0.0819], ["In", 0.2495, 0.748, 0.0815], ["In", 0.5004, 0.0031, 0.0813], ["In", 0.7443, 0.2536, 0.0808], ["In", 0.507, 0.4928, 0.0795], ["In", 0.7542, 0.7467, 0.0798], ["As", 0.1172, 0.3793, 0.0415], ["As", 0.3814, 0.1363, 0.0424], ["As", 0.1283, 0.8747, 0.0409], ["As", 0.3662, 0.6149, 0.0417], ["As", 0.6252, 0.3678, 0.0373], ["As", 0.8645, 0.1185, 0.043], ["As", 0.6232, 0.876, 0.0426], ["As", 0.888, 0.6304, 0.0406], ["In", 0.9889, 0.2451, 0.0072], ["In", 0.262, 0.0023, 0.0075], ["In", 0.0017, 0.767, 0.9976], ["In", 0.2184, 0.5194, 0.0014], ["In", 0.4899, 0.2474, 0.9946], ["In", 0.739, 0.0037, 0.0011], ["In", 0.4758, 0.7629, 0.01], ["In", 0.7695, 0.4902, 0.0049], ["O", 0.2782, 0.3035, 0.542], ["O", 0.5797, 0.6427, 0.6511], ["Mg", 0.9362, 0.0332, 0.9341], ["B", 0.1051, 0.9871, 0.7464], ["O", 0.4428, 0.9554, 0.5983], ["B", 0.3905, 0.7952, 0.886], ["O", 0.1389, 0.1967, 0.9341], ["Mg", 0.711, 0.6418, 0.5661], ["O", 0.4567, 0.8284, 0.8166], ["O", 0.423, 0.7561, 0.4845], ["O", 0.0829, 0.9433, 0.4592], ["O", 0.7172, 0.0188, 0.8887], ["Mg", 0.137, 0.5895, 0.4734], ["O", 0.7227, 0.583, 0.8059], ["O", 0.1979, 0.1271, 0.5479], ["O", 0.7438, 0.4886, 0.577], ["B", 0.1863, 0.718, 0.9527], ["O", 0.5118, 0.8056, 0.8752], ["O", 0.7855, 0.7389, 0.447], ["O", 0.0388, 0.0023, 0.7183], ["O", 0.3882, 0.8728, 0.9202], ["B", 0.0515, 0.3884, 0.8519], ["Mg", 0.8083, 0.2159, 0.6669], ["B", 0.8606, 0.6865, 0.4656], ["B", 0.5645, 0.7246, 0.624], ["O", 0.7632, 0.2363, 0.8422], ["O", 0.1356, 0.1291, 0.4138], ["B", 0.3546, 0.838, 0.9529], ["O", 0.9254, 0.1194, 0.6814], ["B", 0.0519, 0.3523, 0.5054], ["B", 0.2225, 0.0222, 0.5392], ["O", 0.3897, 0.8927, 0.9824], ["B", 0.0884, 0.1815, 0.7572], ["B", 0.9092, 0.3799, 0.9462], ["B", 0.4302, 0.8503, 0.6101], ["O", 0.2843, 0.7461, 0.769], ["O", 0.058, 0.4596, 0.5169], ["O", 0.605, 0.1796, 0.5805], ["O", 0.9493, 0.0443, 0.883], ["O", 0.1478, 0.712, 0.5072], ["O", 0.3726, 0.6877, 0.8954], ["O", 0.3043, 0.9676, 0.5552], ["B", 0.9418, 0.6909, 0.5596], ["O", 0.7951, 0.3709, 0.681], ["O", 0.8972, 0.3934, 0.9823], ["B", 0.4955, 0.2914, 0.4694], ["B", 0.7871, 0.4049, 0.5626], ["O", 0.3828, 0.3796, 0.82], ["B", 0.1324, 0.7175, 0.5421], ["O", 0.1489, 0.8918, 0.7561], ["B", 0.4193, 0.3936, 0.7895], ["B", 0.1441, 0.2839, 0.8098], ["B", 0.8332, 0.8885, 0.817], ["B", 0.3542, 0.5818, 0.9047], ["B", 0.3127, 0.7346, 0.5701], ["B", 0.731, 0.198, 0.7481], ["O", 0.4725, 0.299, 0.556], ["Mg", 0.3435, 0.052, 0.9142], ["O", 0.5251, 0.5669, 0.4499], ["O", 0.6808, 0.6025, 0.9767], ["B", 0.5731, 0.657, 0.4315], ["O", 0.7272, 0.1842, 0.7163], ["O", 0.9687, 0.5918, 0.9123], ["O", 0.1322, 0.3853, 0.8258], ["O", 0.3451, 0.784, 0.5998], ["B", 0.8889, 0.0212, 0.5146], ["O", 0.1016, 0.2663, 0.5198], ["O", 0.5434, 0.3803, 0.4519], ["B", 0.2343, 0.6818, 0.7945], ["O", 0.8371, 0.6034, 0.4883], ["O", 0.5425, 0.9093, 0.4816], ["O", 0.7511, 0.2952, 0.5599], ["Mg", 0.1862, 0.035, 0.8207], ["B", 0.175, 0.1672, 0.4448], ["O", 0.9752, 0.5791, 0.5572], ["O", 0.7064, 0.7838, 0.9516], ["B", 0.6579, 0.1696, 0.478], ["B", 0.8124, 0.7868, 0.9641], ["O", 0.1298, 0.6956, 0.4291], ["B", 0.2405, 0.203, 0.8632], ["O", 0.1339, 0.1382, 0.9945], ["B", 0.306, 0.3454, 0.4516], ["Mg", 0.187, 0.4057, 0.9122], ["O", 0.7983, 0.9841, 0.8151], ["O", 0.605, 0.7123, 0.5933], ["O", 0.1091, 0.273, 0.7768], ["O", 0.8701, 0.7925, 0.8215], ["O", 0.2573, 0.589, 0.809], ["O", 0.807, 0.6954, 0.8958], ["Mg", 0.5702, 0.8351, 0.9218], ["O", 0.4994, 0.8112, 0.635], ["B", 0.9672, 0.489, 0.5384], ["B", 0.7261, 0.4261, 0.6976], ["O", 0.3408, 0.3798, 0.4163], ["B", 0.0625, 0.8455, 0.9205], ["O", 0.4537, 0.1223, 0.9458], ["B", 0.7393, 0.2767, 0.8104], ["B", 0.1429, 0.0058, 0.4809], ["B", 0.703, 0.2336, 0.5892], ["O", 0.1357, 0.761, 0.9242], ["O", 0.8853, 0.4093, 0.5395], ["Mg", 0.8332, 0.3498, 0.874], ["Mg", 0.0341, 0.7785, 0.8369], ["O", 0.974, 0.3287, 0.4791], ["O", 0.8905, 0.714, 0.952], ["O", 0.658, 0.4801, 0.7152], ["Mg", 0.811, 0.0848, 0.8547], ["O", 0.4614, 0.3789, 0.9642], ["B", 0.0056, 0.5693, 0.8788], ["O", 0.2736, 0.099, 0.871], ["O", 0.8826, 0.1214, 0.5215], ["O", 0.9743, 0.3154, 0.8548], ["O", 0.6657, 0.0601, 0.4855], ["O", 0.2433, 0.2966, 0.8803], ["O", 0.1315, 0.6513, 0.9759], ["O", 0.4158, 0.5366, 0.9318], ["O", 0.6192, 0.724, 0.83], ["B", 0.0274, 0.7455, 0.4319], ["O", 0.0502, 0.9614, 0.8352], ["O", 0.0283, 0.1929, 0.7284], ["O", 0.3867, 0.2781, 0.4693], ["O", 0.1863, 0.1072, 0.4745], ["O", 0.2774, 0.5207, 0.889], ["B", 0.8838, 0.6654, 0.9174], ["O", 0.7452, 0.231, 0.466], ["O", 0.2072, 0.2758, 0.444], ["O", 0.1599, 0.9645, 0.5145], ["B", 0.3949, 0.0127, 0.5722], ["O", 0.0318, 0.8638, 0.886], ["B", 0.3338, 0.489, 0.4984], ["O", 0.898, 0.3737, 0.4227], ["Mg", 0.2689, 0.4723, 0.8402], ["O", 0.5959, 0.9892, 0.9359], ["O", 0.7351, 0.2027, 0.782], ["O", 0.4521, 0.5959, 0.7005], ["Mg", 0.0321, 0.8329, 0.5008], ["O", 0.3863, 0.7207, 0.5435], ["O", 0.7522, 0.2237, 0.6192], ["B", 0.1695, 0.1262, 0.9608], ["O", 0.5658, 0.0397, 0.4345], ["Mg", 0.8142, 0.6508, 0.8476], ["O", 0.8321, 0.3791, 0.9229], ["O", 0.7175, 0.3838, 0.802], ["B", 0.379, 0.6923, 0.5094], ["B", 0.0107, 0.9656, 0.8677], ["B", 0.5054, 0.1955, 0.5667], ["B", 0.6407, 0.6922, 0.9632], ["B", 0.725, 0.5825, 0.4956], ["O", 0.3242, 0.5995, 0.4973], ["O", 0.2716, 0.4324, 0.9578], ["B", 0.5072, 0.8107, 0.4699], ["O", 0.1507, 0.7604, 0.805], ["O", 0.7842, 0.0194, 0.9479], ["O", 0.0259, 0.3536, 0.9368], ["O", 0.0688, 0.4736, 0.8764], ["B", 0.59, 0.9993, 0.4664], ["O", 0.9038, 0.9226, 0.5073], ["O", 0.6058, 0.1156, 0.9833], ["O", 0.3519, 0.8774, 0.4208], ["B", 0.7404, 0.4789, 0.8203], ["O", 0.2399, 0.0428, 0.9537], ["O", 0.9749, 0.7108, 0.4637], ["O", 0.2823, 0.9147, 0.8041], ["O", 0.8437, 0.8512, 0.991], ["O", 0.6634, 0.6344, 0.5173], ["O", 0.6253, 0.6287, 0.4022], ["B", 0.5126, 0.6214, 0.6759], ["O", 0.9819, 0.6314, 0.8511], ["B", 0.5482, 0.076, 0.955], ["O", 0.0254, 0.9036, 0.948], ["B", 0.3539, 0.8628, 0.8268], ["O", 0.292, 0.7465, 0.9599], ["B", 0.968, 0.3962, 0.4498], ["O", 0.9771, 0.8134, 0.4098], ["O", 0.2066, 0.6989, 0.568], ["O", 0.0301, 0.7623, 0.5514], ["O", 0.5603, 0.7629, 0.4417], ["O", 0.4004, 0.4386, 0.522], ["B", 0.0377, 0.2425, 0.9394], ["O", 0.6866, 0.4872, 0.4771], ["O", 0.845, 0.7239, 0.567], ["O", 0.5591, 0.2175, 0.4863], ["O", 0.5503, 0.6268, 0.7788], ["O", 0.7866, 0.4825, 0.8519], ["B", 0.7058, 0.0129, 0.9224], ["B", 0.3838, 0.3412, 0.5399], ["O", 0.1283, 0.0799, 0.7685], ["B", 0.6232, 0.6442, 0.8023], ["O", 0.037, 0.4831, 0.4451], ["Mg", 0.5284, 0.5304, 0.7404], ["B", 0.2153, 0.8341, 0.7801], ["B", 0.9931, 0.1036, 0.707], ["O", 0.5333, 0.7241, 0.9595], ["O", 0.27, 0.4387, 0.4734], ["O", 0.4298, 0.113, 0.5619], ["O", 0.9555, 0.1818, 0.9533], ["O", 0.3225, 0.8482, 0.861], ["B", 0.5892, 0.4789, 0.462], ["O", 0.1907, 0.199, 0.828], ["B", 0.5303, 0.7854, 0.8395], ["B", 0.3854, 0.446, 0.9509], ["O", 0.4569, 0.4013, 0.7591], ["Mg", 0.8344, 0.2661, 0.5123], ["B", 0.1964, 0.2317, 0.5363]]}, "structure_after_r2scan": {"lattice_angstrom": [[12.219, 0.0, 0.0], [0.0, 12.219, 0.0], [0.0, 0.0, 38.208]], "sites_fractional": [["In", 0.0318, 0.9913, 0.4073], ["In", 0.2519, 0.2643, 0.3845], ["In", 0.9999, 0.5017, 0.3927], ["In", 0.2461, 0.7696, 0.3984], ["In", 0.4654, 0.9668, 0.3982], ["In", 0.7793, 0.2603, 0.4115], ["In", 0.4923, 0.4792, 0.3984], ["In", 0.74, 0.7405, 0.3981], ["As", 0.117, 0.3834, 0.3513], ["As", 0.383, 0.1237, 0.3575], ["As", 0.1284, 0.8861, 0.3556], ["As", 0.3707, 0.6247, 0.3632], ["As", 0.6397, 0.3636, 0.3645], ["As", 0.8808, 0.1146, 0.3696], ["As", 0.623, 0.8756, 0.3604], ["As", 0.8736, 0.6301, 0.3578], ["In", 0.988, 0.2378, 0.321], ["In", 0.2557, 0.0056, 0.3179], ["In", 0.0038, 0.7553, 0.3195], ["In", 0.2571, 0.5095, 0.3183], ["In", 0.5086, 0.2525, 0.3204], ["In", 0.752, 0.0031, 0.3226], ["In", 0.4983, 0.7467, 0.3214], ["In", 0.7481, 0.4962, 0.3205], ["As", 0.125, 0.125, 0.2798], ["As", 0.375, 0.375, 0.2798], ["As", 0.125, 0.625, 0.2798], ["As", 0.375, 0.875, 0.2798], ["As", 0.625, 0.125, 0.2798], ["As", 0.875, 0.375, 0.2798], ["As", 0.625, 0.625, 0.2798], ["As", 0.875, 0.875, 0.2798], ["In", 0.0, 0.0, 0.2398], ["In", 0.25, 0.25, 0.2398], ["In", 0.0, 0.5, 0.2398], ["In", 0.25, 0.75, 0.2398], ["In", 0.5, 0.0, 0.2398], ["In", 0.75, 0.25, 0.2398], ["In", 0.5, 0.5, 0.2398], ["In", 0.75, 0.75, 0.2398], ["As", 0.125, 0.375, 0.1999], ["As", 0.375, 0.125, 0.1999], ["As", 0.125, 0.875, 0.1999], ["As", 0.375, 0.625, 0.1999], ["As", 0.625, 0.375, 0.1999], ["As", 0.875, 0.125, 0.1999], ["As", 0.625, 0.875, 0.1999], ["As", 0.875, 0.625, 0.1999], ["In", 0.0, 0.25, 0.1599], ["In", 0.25, 0.0, 0.1599], ["In", 0.0, 0.75, 0.1599], ["In", 0.25, 0.5, 0.1599], ["In", 0.5, 0.25, 0.1599], ["In", 0.75, 0.0, 0.1599], ["In", 0.5, 0.75, 0.1599], ["In", 0.75, 0.5, 0.1599], ["As", 0.125, 0.125, 0.1199], ["As", 0.375, 0.375, 0.1199], ["As", 0.125, 0.625, 0.1199], ["As", 0.375, 0.875, 0.1199], ["As", 0.625, 0.125, 0.1199], ["As", 0.875, 0.375, 0.1199], ["As", 0.625, 0.625, 0.1199], ["As", 0.875, 0.875, 0.1199], ["In", 0.999, 1.0, 0.0796], ["In", 0.2465, 0.2555, 0.0795], ["In", 0.9968, 0.504, 0.0806], ["In", 0.2468, 0.75, 0.0803], ["In", 0.4981, 0.0048, 0.0805], ["In", 0.7443, 0.2534, 0.0794], ["In", 0.5074, 0.4923, 0.0786], ["In", 0.7527, 0.7478, 0.0788], ["As", 0.115, 0.3768, 0.0396], ["As", 0.3808, 0.1389, 0.0404], ["As", 0.1276, 0.8787, 0.0388], ["As", 0.3625, 0.6121, 0.0413], ["As", 0.626, 0.3689, 0.0352], ["As", 0.8615, 0.1168, 0.0405], ["As", 0.6193, 0.8772, 0.0412], ["As", 0.8883, 0.634, 0.0392], ["In", 0.9851, 0.2449, 0.0037], ["In", 0.2598, 0.0084, 0.0042], ["In", 0.9972, 0.7752, 0.9947], ["In", 0.2154, 0.5191, 0.9996], ["In", 0.4883, 0.2492, 0.9916], ["In", 0.7331, 0.0027, 0.9979], ["In", 0.47, 0.7621, 0.0096], ["In", 0.7721, 0.4934, 0.0026], ["O", 0.274, 0.3365, 0.5397], ["O", 0.5742, 0.7165, 0.6698], ["Mg", 0.9256, 0.0326, 0.9306], ["B", 0.1149, 0.0004, 0.7429], ["O", 0.4466, 0.9847, 0.5933], ["B", 0.3883, 0.7956, 0.8836], ["O", 0.1047, 0.1612, 0.9264], ["Mg", 0.7063, 0.6476, 0.5804], ["O", 0.4601, 0.8373, 0.8151], ["O", 0.3974, 0.7656, 0.4835], ["O", 0.0668, 0.9662, 0.4624], ["O", 0.7146, 0.0744, 0.8885], ["Mg", 0.1127, 0.6229, 0.4804], ["O", 0.7432, 0.6075, 0.8073], ["O", 0.1942, 0.1604, 0.5492], ["O", 0.7553, 0.4992, 0.5912], ["B", 0.1883, 0.7197, 0.9531], ["O", 0.5098, 0.806, 0.8742], ["O", 0.7718, 0.7147, 0.4492], ["O", 0.0489, 0.0159, 0.7148], ["O", 0.3851, 0.8684, 0.9188], ["B", 0.0579, 0.39, 0.8535], ["Mg", 0.8082, 0.226, 0.6659], ["B", 0.8525, 0.6849, 0.4705], ["B", 0.5555, 0.7551, 0.6342], ["O", 0.7732, 0.2582, 0.8374], ["O", 0.137, 0.1356, 0.4129], ["B", 0.3536, 0.8324, 0.9517], ["O", 0.9208, 0.1259, 0.6812], ["B", 0.0387, 0.3825, 0.5087], ["B", 0.2115, 0.0542, 0.5406], ["O", 0.3849, 0.891, 0.9809], ["B", 0.0732, 0.1863, 0.7597], ["B", 0.915, 0.3845, 0.9442], ["B", 0.4343, 0.8823, 0.6077], ["O", 0.2993, 0.7618, 0.763], ["O", 0.0476, 0.4903, 0.5197], ["O", 0.5953, 0.2031, 0.5796], ["O", 0.9441, 0.0451, 0.8798], ["O", 0.1333, 0.7517, 0.5119], ["O", 0.364, 0.6878, 0.8907], ["O", 0.2963, 0.9968, 0.5539], ["B", 0.9285, 0.7171, 0.5669], ["O", 0.8321, 0.3806, 0.6796], ["O", 0.9008, 0.3964, 0.9804], ["B", 0.5014, 0.3047, 0.47], ["B", 0.7893, 0.424, 0.5708], ["O", 0.3704, 0.3721, 0.8125], ["B", 0.1143, 0.7601, 0.5468], ["O", 0.1694, 0.9082, 0.7495], ["B", 0.4375, 0.3709, 0.7876], ["B", 0.1411, 0.2879, 0.8113], ["B", 0.85, 0.9007, 0.8167], ["B", 0.3565, 0.5795, 0.8987], ["B", 0.3, 0.7673, 0.571], ["B", 0.7167, 0.2246, 0.7445], ["O", 0.4696, 0.3266, 0.5531], ["Mg", 0.3384, 0.0457, 0.9114], ["O", 0.5356, 0.5849, 0.4654], ["O", 0.6713, 0.6008, 0.9764], ["B", 0.5662, 0.6632, 0.4411], ["O", 0.7129, 0.2109, 0.7127], ["O", 0.9809, 0.6044, 0.9119], ["O", 0.1378, 0.3909, 0.8271], ["O", 0.3525, 0.8122, 0.5984], ["B", 0.8673, 0.0518, 0.5169], ["O", 0.0949, 0.2975, 0.5208], ["O", 0.5496, 0.3986, 0.4544], ["B", 0.2428, 0.6936, 0.7857], ["O", 0.8379, 0.611, 0.4967], ["O", 0.5186, 0.9224, 0.4832], ["O", 0.7436, 0.3204, 0.5625], ["Mg", 0.1935, 0.0436, 0.8185], ["B", 0.1761, 0.1786, 0.4433], ["O", 0.973, 0.6089, 0.5618], ["O", 0.6998, 0.7783, 0.9486], ["B", 0.6566, 0.1747, 0.478], ["B", 0.8041, 0.7828, 0.9625], ["O", 0.1152, 0.7147, 0.4324], ["B", 0.2414, 0.1975, 0.8633], ["O", 0.1274, 0.1393, 0.9887], ["B", 0.3171, 0.354, 0.4479], ["Mg", 0.1942, 0.4084, 0.9081], ["O", 0.8067, 0.993, 0.8151], ["O", 0.5885, 0.6991, 0.6076], ["O", 0.0913, 0.2767, 0.7802], ["O", 0.8946, 0.8076, 0.8204], ["O", 0.2587, 0.5957, 0.7977], ["O", 0.8232, 0.7076, 0.8921], ["Mg", 0.5627, 0.8376, 0.9216], ["O", 0.5026, 0.8547, 0.6342], ["B", 0.961, 0.5179, 0.5438], ["B", 0.7756, 0.432, 0.7013], ["O", 0.3569, 0.3799, 0.4122], ["B", 0.067, 0.8553, 0.9207], ["O", 0.4429, 0.1224, 0.944], ["B", 0.742, 0.301, 0.8068], ["B", 0.1284, 0.0305, 0.4834], ["B", 0.6934, 0.2532, 0.5902], ["O", 0.1423, 0.7741, 0.926], ["O", 0.8831, 0.4349, 0.5461], ["Mg", 0.8462, 0.3627, 0.8714], ["Mg", 0.0616, 0.7952, 0.8352], ["O", 0.956, 0.3576, 0.4838], ["O", 0.8846, 0.7111, 0.9515], ["O", 0.7183, 0.4798, 0.7241], ["Mg", 0.8148, 0.1056, 0.8515], ["O", 0.4561, 0.3854, 0.9636], ["B", 0.0228, 0.5807, 0.879], ["O", 0.2759, 0.0915, 0.8673], ["O", 0.8622, 0.1519, 0.5241], ["O", 0.9885, 0.3096, 0.8574], ["O", 0.6562, 0.0648, 0.4854], ["O", 0.2433, 0.2809, 0.8848], ["O", 0.1294, 0.6553, 0.9757], ["O", 0.4187, 0.5351, 0.9259], ["O", 0.6234, 0.7375, 0.8287], ["B", 0.0121, 0.7615, 0.4354], ["O", 0.0594, 0.97, 0.8338], ["O", 0.0028, 0.1953, 0.7331], ["O", 0.3938, 0.2877, 0.4673], ["O", 0.1792, 0.1268, 0.4747], ["O", 0.2874, 0.514, 0.8809], ["B", 0.892, 0.673, 0.9157], ["O", 0.745, 0.2325, 0.465], ["O", 0.2167, 0.2839, 0.4402], ["O", 0.1397, 0.9978, 0.5179], ["B", 0.3909, 0.0413, 0.5688], ["O", 0.0509, 0.8793, 0.8858], ["B", 0.3254, 0.5053, 0.4935], ["O", 0.8997, 0.382, 0.4236], ["Mg", 0.2744, 0.4865, 0.8305], ["O", 0.5877, 0.9965, 0.9293], ["O", 0.724, 0.2297, 0.7783], ["O", 0.5009, 0.5667, 0.708], ["Mg", 0.0101, 0.8641, 0.5045], ["O", 0.3585, 0.7326, 0.5426], ["O", 0.7411, 0.2379, 0.6201], ["B", 0.1532, 0.1124, 0.9549], ["O", 0.554, 0.0464, 0.4352], ["Mg", 0.8504, 0.6651, 0.8442], ["O", 0.8414, 0.3989, 0.9201], ["O", 0.7248, 0.4107, 0.7999], ["B", 0.3472, 0.7061, 0.5088], ["B", 0.0175, 0.9747, 0.8663], ["B", 0.4988, 0.2223, 0.5641], ["B", 0.633, 0.6898, 0.9618], ["B", 0.7292, 0.5818, 0.507], ["O", 0.2892, 0.6124, 0.4967], ["O", 0.2696, 0.4451, 0.9537], ["B", 0.4862, 0.8221, 0.4721], ["O", 0.1594, 0.7717, 0.7972], ["O", 0.7753, 0.0071, 0.9443], ["O", 0.0272, 0.3413, 0.9359], ["O", 0.0699, 0.4763, 0.8778], ["B", 0.5747, 0.0078, 0.4676], ["O", 0.8812, 0.9532, 0.5091], ["O", 0.6017, 0.1164, 0.9787], ["O", 0.3431, 0.883, 0.4201], ["B", 0.7674, 0.4998, 0.8173], ["O", 0.2306, 0.0333, 0.9498], ["O", 0.9622, 0.7246, 0.4677], ["O", 0.2891, 0.9247, 0.8016], ["O", 0.8321, 0.8472, 0.9898], ["O", 0.6718, 0.6288, 0.5306], ["O", 0.6045, 0.6252, 0.4096], ["B", 0.5353, 0.6403, 0.6886], ["O", 0.0161, 0.6487, 0.8519], ["B", 0.5404, 0.0782, 0.9509], ["O", 0.0148, 0.9047, 0.9476], ["B", 0.3571, 0.8714, 0.8249], ["O", 0.2975, 0.7365, 0.959], ["B", 0.9592, 0.4148, 0.4524], ["O", 0.9586, 0.83, 0.4142], ["O", 0.1886, 0.7554, 0.5731], ["O", 0.0072, 0.7948, 0.5548], ["O", 0.5494, 0.7723, 0.4461], ["O", 0.3988, 0.462, 0.5167], ["B", 0.0193, 0.2293, 0.9356], ["O", 0.6909, 0.485, 0.4882], ["O", 0.8334, 0.7405, 0.5787], ["O", 0.5632, 0.2304, 0.4874], ["O", 0.5598, 0.6053, 0.7853], ["O", 0.8344, 0.4958, 0.8449], ["B", 0.6993, 0.0308, 0.9189], ["B", 0.3811, 0.3696, 0.5369], ["O", 0.1279, 0.0886, 0.7676], ["B", 0.6337, 0.6499, 0.8047], ["O", 0.0289, 0.5012, 0.4475], ["Mg", 0.5791, 0.5024, 0.7476], ["B", 0.2286, 0.848, 0.7746], ["B", 0.9866, 0.1112, 0.7074], ["O", 0.5261, 0.7239, 0.9588], ["O", 0.2804, 0.4514, 0.4661], ["O", 0.4228, 0.1416, 0.5574], ["O", 0.9317, 0.1815, 0.9514], ["O", 0.3222, 0.8523, 0.8586], ["B", 0.5943, 0.4898, 0.4715], ["O", 0.1928, 0.204, 0.8279], ["B", 0.532, 0.7928, 0.8383], ["B", 0.3846, 0.4522, 0.9477], ["O", 0.5059, 0.368, 0.7631], ["Mg", 0.8179, 0.2992, 0.5144], ["B", 0.1914, 0.2639, 0.5367]]}, "definitions": "The barrier for holes is the channel's valence edge less the insulator's, and that for electrons is the insulator's conduction edge less the channel's. By our own rule, the glass's valence edge passes over one filled level for every 20 anions, which in oxides usually puts it 0.2 to 0.7 eV under the highest, and with nitrogen can put it further. Its conduction edge passes over up to as many empty levels that are spread over fewer than ten atoms.", "run_times": ["r²SCAN and HSE06 on the channel's crystal in our DFT code (8 atoms): 52 s on 16 vCPUs (AMD EPYC).", "melt, quench and vibrations of the glass with PET-MAD, 6 runs (132 atoms): 3,527 to 3,620 s each on 4 vCPUs (AMD EPYC).", "r²SCAN relaxation of the glass in our DFT code, 6 runs (132 atoms): 134 to 739 s each on 16 vCPUs (AMD EPYC, Intel Xeon).", "levels of the glass in our DFT code, once with HSE06 and twice with dielectric-dependent PBE0, 6 runs (132 atoms): 233 to 580 s each on 16 vCPUs (AMD EPYC, Intel Xeon).", "melt and quench of the insulator on the channel with PET-MAD, 10 runs (292 atoms): 1,295 to 1,854 s each on 16 vCPUs (AMD EPYC, Intel Xeon).", "r²SCAN relaxation of the stack in our DFT code, 10 runs (292 atoms): 366 to 967 s each on 16 vCPUs (AMD EPYC, Intel Xeon)."]}